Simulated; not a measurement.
{"property": "capture of carriers at a defect's level", "host": "monoclinic HfO₂", "formula": "HfO2", "space_group": "P2_1/c", "defect": "Au on a site of Hf", "symbol": "Au_Hf", "level": "(0/-1)", "series": ["Capture at the levels of Au_Hf in monoclinic HfO₂", "Capture at the (0/-1) level of Au_Hf in monoclinic HfO₂, alone and with a neighbouring defect", "Capture at the (0/-1) level of defects on a site of Hf in monoclinic HfO₂", "Capture at the (0/-1) level of Au on a cation's site, in several hosts"], "method": "Every value is calculated by DFT, and not measured, in our plane-wave PAW DFT code. Each is under its method's name: the screened hybrid HSE06; DD-r²SCAN, which is r²SCAN with a share of 1/ε∞ = 0.22 of unscreened exact exchange; the middle-range hybrid HISS; or plain r²SCAN, whose gap is too narrow. The cell has 144 sites, on r²SCAN's lattice, with one mean-value k-point and smooth cutoffs centred on 510 eV (HSE06 and HISS) and 540 eV (DD-r²SCAN and r²SCAN). Each charge's start came from a search of many sites, shapes and spins in r²SCAN and HSE06. HSE06 relaxed those starts. To find two states that a downhill path joins, one charge's structure is then given the other charge and relaxed. Each method relaxed both states at those spins, and followed each along the line through the minima, with closed shells kept unpolarised. Lower electronic states were searched for at both minima's structures, and not at the other points. The points take a looser SCF tolerance than the default, which moved a test's energy by under 0.2 meV. Where the carrier leaves its orbital on the defect, the difference of the two curves is extended as a straight line. Levels have Kumagai and Oba's correction (Phys. Rev. B 89, 195205), and count from that method's own band edges. The ions beyond the cell are added, as a second vibration that a point charge displaces, to the relaxation energies, Huang–Rhys factors, light, barriers and cross-sections. Cross-sections follow Alkauskas, Yan and Van de Walle (Phys. Rev. B 90, 075202), on each method's anharmonic curves. All take HSE06's electron–phonon coupling with the bands within 26 meV of the edge, uncorrected for the cell's charge, and a point charge's Sommerfeld factor at HSE06's harmonic mean mass. That analysis is by our own code. There is no spin–orbit coupling, dispersion term, vibrational entropy or narrowing of the gap by vibrations.", "lab_check": {"result": "This kind missed most of the marks that were set before it was compared with measurements. Only its levels passed. The figures are HSE06's, mostly for Si, Ge and GaN, and no gate oxide or silicon nitride was checked.", "levels": "Passed in HSE06 and DD-r²SCAN, and missed in the other two. 55 of 57 were found, and missed by 0.13 eV on average (10% of the gap), and by up to 0.67. DD-r²SCAN's missed by 0.13, HISS's by 0.18 and r²SCAN's by 0.28. Differences within a host missed by 0.14 eV, which is 90% of their mean size, though those over 0.2 eV had the right sign in 93% of pairs. The only three in oxides (Ga₂O₃ and ZnO) were all about 0.4 eV too shallow (34 to 71% of their depth). HSE06's gaps of GaN and AlN are 8% too narrow, and the other hybrids' 5 to 16% too wide. Oxides' gaps may be further off.", "relaxation_energies": "Missed. 20 were too large by 0.17 eV on average (53% of the measured mean), as an offset and not a factor, and the other hybrids' were larger still. In GaN about 0.07 eV of that comes from how the measured ones are defined. Changes within a host were good to 28%, and those over 0.1 eV had the right sign in 96% of pairs. Ten phonon energies were 37% too low, largely as they leave out the ions beyond the cell.", "light": "Missed. All 16 energies were too low, by 0.45 eV on average (17%; DD-r²SCAN's missed by 12% and HISS's by 11%) and by up to 1.3 in ZnO, though changes over 0.2 eV within a host all had the right sign. Ten widths in GaN were within 11% on average, but their order was unreliable.", "cross_sections": "Missed badly. 30 of 44 got a value. The 16 that release under three times their relaxation energy were off by a median factor of 10, and by up to 10⁵. The other 14 were off by a median factor of about 6,000, and by up to 10¹⁰ or more, nearly all too low, as were all 7 at attractive centres.", "barriers": "Missed. The cross-sections' own had a value for only 11, which missed by 0.02 eV on average, or as much as their size. Of the 16 classical barriers on the curves, 8 were under 0.1 eV, and the rest were 0.12 to 2.3 eV. So a high barrier or a small cross-section here doesn't show that the real capture is slow."}, "known_error": "A random sample, of 69 levels of 25 defects, was repeated in HSE06 in a cell about twice as large, at one k-point. In gaps over 2 eV the levels moved by 0.3% of the gap on average, the relaxation energies by 1.5% of their mean and the barriers by 5% of theirs. In narrower gaps those were 1.3%, 7% and 27%, the last mostly in a few cases. Cross-sections typically moved under twofold, but at worst by over 10⁵ (in Ge). By the later, fuller set of those repeats, about one in nine distances between the minima, and one in seven Huang–Rhys factors, moved by 10% or more. Searching 26 crossings in all coordinates changed their barriers by about 20% of their mean, and lowered 5 by over 0.1 eV. In a small cell, VASP's HSE06 repeated 172 sums of the two relaxation energies to 0.3% of their mean in the wider gaps, and to 0.5% in the narrower. In one more it ended in another electronic state, and was 55% higher. A barrier that rests on an extended curve is rough. Searching 47 defects again, with three times the random moves, found a state that was over 0.1 eV lower at 5 of their 154 stable charges (3%), all in oxides.", "definitions": "Q is the mass-weighted distance along the straight line from the higher charge's minimum (x = 0) to the lower's (x = 1). A charge's relaxation energy is its energy at the other's structure above its own minimum. Its phonon energy is from the cell's curvature along Q about that minimum, and its Huang–Rhys factor counts the phonons in its relaxation. A barrier on the curves is the least classical energy at which the two states meet, with the carrier at its band's edge. Tunnelling or a crossing off the line can make a real activation energy far lower, and a repulsive centre's field adds to it. Marcus's is (released − λ)²/4λ, for the mean relaxation energy λ, where the two are within twofold. A capture is inverted if it releases more than the final charge's relaxation energy. Light's energies are vertical ones, between the level and that band's edge. They're given where they lie in the gap and both charges keep the carrier on the defect, and don't show that it glows. A width is at half height, for a Gaussian. It takes one vibration along the line for all those in the cell, and so is narrower than they would give wherever soft and stiff ones both take part. A cross-section is for direct capture by many phonons alone, into one final structure, and is the coefficient over √(3kT/m), with the density-of-states mass. It leaves out capture through excited or hydrogen-like states, other vibrations, Auger capture and light, so a real one can be far larger. The carrier is taken to be in its band, though many oxides trap holes by themselves. A host's atom between the sites, with an empty site beside it, has sometimes just swung aside by about 1 Å, with its bonds whole. A small v is a vacancy.", "notes_with_values_in_HSE06_unless_they_name_another_method": ["In this host HSE06 traps a hole with no defect, about 0.11 eV from its band's edge. So a defect binds one only by as much as its level is deeper than that.", "Some of these results are doubtful; see the notes after them."], "band_gap_eV": {"HSE06": 5.72, "DD-r²SCAN": 6.58, "HISS": 6.58, "r²SCAN": 4.59}, "level_above_valence_band_eV": {"HSE06": 1.13, "DD-r²SCAN": 1.63, "HISS": 1.69, "r²SCAN": 0.44}, "distance_between_the_minima_u½Å": {"HSE06": 3.39, "DD-r²SCAN": 3.5, "HISS": 3.58, "r²SCAN": 3.09}, "longest_move_of_an_atom_Å": {"HSE06": 0.22, "DD-r²SCAN": 0.2, "HISS": 0.18, "r²SCAN": 0.22}, "part_of_each_relaxation_energy_from_ions_beyond_the_cell_eV": 0.28, "states": [{"charge": 0, "net_spin_μB": 1, "relaxation_is_a_rough_one_from_an_extended_curve_in": "HSE06 and r²SCAN", "relaxation_energy_eV": {"HSE06": 1.23, "DD-r²SCAN": 1.31, "HISS": 1.43, "r²SCAN": 0.93}, "phonon_energy_meV": {"HSE06": 27, "DD-r²SCAN": 27, "HISS": 28, "r²SCAN": 25}, "Huang_Rhys_factor": {"HSE06": 38.0, "DD-r²SCAN": 41.0, "HISS": 45.0, "r²SCAN": 29.0}}, {"charge": -1, "net_spin_μB": 0, "relaxation_energy_eV": {"HSE06": 1.46, "DD-r²SCAN": 1.49, "HISS": 1.54, "r²SCAN": 1.27}, "phonon_energy_meV": {"HSE06": 30, "DD-r²SCAN": 30, "HISS": 30, "r²SCAN": 30}, "Huang_Rhys_factor": {"HSE06": 43.0, "DD-r²SCAN": 44.0, "HISS": 45.0, "r²SCAN": 37.0}}], "electron_capture": {"reaction": "Au_Hf(0) + e⁻ → Au_Hf(-1)", "centre": "neutral", "energy_released_eV": {"HSE06": 4.59, "DD-r²SCAN": 4.95, "HISS": 4.88, "r²SCAN": 4.14}, "Marcus's_barrier_eV": {"HSE06": 1.95, "DD-r²SCAN": 2.25, "HISS": 1.94, "r²SCAN": 2.11}, "emitted_light_eV": {"HSE06": 3.12, "DD-r²SCAN": 3.46, "HISS": 3.34, "r²SCAN": 2.88}, "its_width_at_0_K_eV": {"HSE06": 0.58, "DD-r²SCAN": 0.57, "HISS": 0.57, "r²SCAN": 0.56}, "absorbed_light_that_frees_the_carrier_eV": {"DD-r²SCAN": 6.26, "HISS": 6.32}, "doubts_on_the_cross_section": "In HSE06 the capture releases over three times its relaxation energy, where one vibration gives far too little, and other routes usually take over.", "direct_multiphonon_cross_section_at_300_K_cm²": {"HSE06": "under 1e-24", "DD-r²SCAN": "under 1e-24", "HISS": "under 1e-24", "r²SCAN": "under 1e-24"}, "in_HSE06": {"coupling_eV_per_u½Å": 0.0074, "coupling_taken_at": "Au_Hf(0)", "Sommerfeld_factor_at_300_K": 1.0}}, "hole_capture": {"reaction": "Au_Hf(-1) + h⁺ → Au_Hf(0)", "centre": "attractive", "energy_released_eV": {"HSE06": 1.13, "DD-r²SCAN": 1.63, "HISS": 1.69, "r²SCAN": 0.44}, "barrier_rests_on_an_extended_curve_in": "HSE06, DD-r²SCAN, HISS and r²SCAN", "barrier_on_the_curves_eV": {"HSE06": 0.0, "DD-r²SCAN": 0.03, "HISS": 0.01, "r²SCAN": 0.07}, "Marcus's_barrier_eV": {"HSE06": 0.01, "DD-r²SCAN": 0.01, "HISS": 0.01, "r²SCAN": 0.1}, "emitted_light_eV": {"DD-r²SCAN": 0.32, "HISS": 0.26}, "absorbed_light_that_frees_the_carrier_eV": {"HSE06": 2.6, "DD-r²SCAN": 3.12, "HISS": 3.23, "r²SCAN": 1.71}, "direct_multiphonon_cross_section_at_300_K_cm²": {"HSE06": 1.2e-14, "DD-r²SCAN": 8e-15, "HISS": 1e-14, "r²SCAN": 8.7e-16}, "its_range_among_the_hybrids_in_decades": 0.2, "in_HSE06": {"coupling_eV_per_u½Å": 0.0046, "coupling_taken_at": "Au_Hf(0)", "Sommerfeld_factor_at_300_K": 15.0, "coefficient_at_300_K_cm³_per_s": 8.1e-08, "cross_section_cm²": {"150 K": 2.8e-14, "450 K": 7.1e-15}, "its_activation_energy_near_300_K_eV": -0.03}}, "agreement_between_methods": {"the_level_lies": {"in the gap's lower half": "HSE06, DD-r²SCAN, HISS and r²SCAN"}, "the_lower_barrier_on_the_curves_is": {"the hole's": "HSE06, DD-r²SCAN, HISS and r²SCAN"}, "the_electron's_capture_is": {"inverted": "HSE06, DD-r²SCAN, HISS and r²SCAN"}, "the_hole's_capture_is": {"not inverted": "HSE06 and r²SCAN", "inverted": "DD-r²SCAN and HISS"}, "range_of_λ_among_the_hybrids_as_percent_of_its_mean": 10}, "atoms_in_HSE06": {"orbital_that_takes_the_carrier": "By Löwdin's projections at x = 0.5 and one k-point, which can make like atoms differ, it has 64% on O6 (mostly p) and 14% on O9 (mostly p), and 5% on the half of the atoms that is furthest from the defect.", "bonds_and_near_distances_that_change_most_Å_from_0_to_-1": ["O6–O9 2.37 → 2.69", "Hf1–O6 2.103 → 1.936", "Hf2–O11 2.155 → 2.287", "Hf1–O10 2.198 → 2.319", "Hf1–O7 2.124 → 2.245", "Hf2–O6 2.071 → 1.951", "Hf2–O8 2.117 → 2.172"], "columns": "atom | place at x = 0, in Å from the defect's middle | move to x = 1, in Å | moments at x = 0 and 1, in μB | Bader charges likewise", "nearest_atoms": ["Au1 | 0.00 0.00 0.00 | 0.00 0.00 0.02 | 0.01 0.00 | 1.29 1.29", "O1 | -0.82 1.75 -0.12 | -0.01 0.00 0.06 | 0.01 0.00 | -1.17 -1.17", "O2 | -1.46 -0.94 -0.93 | -0.02 0.00 0.06 | 0.02 0.00 | -1.18 -1.19", "O3 | 0.99 -1.55 0.73 | 0.00 0.00 0.00 | 0.00 0.00 | -1.24 -1.24", "O4 | 1.40 1.05 0.98 | 0.01 0.01 0.01 | 0.00 0.00 | -1.23 -1.23", "O5 | 2.00 1.30 -1.81 | 0.07 -0.01 0.01 | 0.02 0.00 | -1.36 -1.37", "O6 | -0.36 0.64 -2.92 | -0.06 0.06 0.13 | 0.73 0.00 | -0.85 -1.30", "Hf1 | -2.18 -0.41 -2.87 | 0.13 0.08 0.03 | 0.01 0.00 | 2.77 2.76", "Hf2 | 0.85 2.27 -3.29 | -0.09 -0.10 0.01 | 0.00 0.00 | 2.77 2.75", "O8 | 1.38 3.76 -1.88 | -0.03 -0.03 0.00 | 0.00 0.00 | -1.41 -1.41", "O9 | -0.04 1.50 -5.10 | 0.09 0.12 -0.16 | 0.16 0.00 | -1.28 -1.36", "O10 | -3.29 -1.42 -4.48 | 0.01 0.01 -0.01 | 0.00 0.00 | -1.41 -1.41", "O11 | 1.84 3.76 -4.50 | 0.01 0.02 0.00 | 0.00 0.00 | -1.41 -1.41"]}, "curves_in_HSE06": {"columns": "x | Q in u½Å | the cell's energy in eV above its own minimum, of Au_Hf(0) | of Au_Hf(-1). Brackets mark a point that the curve leaves out, as one charge's electrons are changing their state there or before it, and a dash one that wasn't obtained.", "points": ["-1.52 | -5.14 | 2.617 | (7.070)", "-1.13 | -3.83 | 1.412 | 5.228", "-0.75 | -2.55 | 0.609 | 3.583", "-0.37 | -1.27 | 0.147 | 2.215", "0.00 | 0.00 | 0.000 | 1.180", "0.25 | 0.85 | 0.063 | 0.668", "0.50 | 1.69 | 0.245 | 0.299", "0.75 | 2.54 | 0.535 | 0.075", "1.00 | 3.39 | (0.889) | 0.000", "1.34 | 4.55 | (1.134) | 0.144", "1.70 | 5.75 | – | 0.606", "2.05 | 6.95 | – | 1.406", "2.42 | 8.20 | – | 2.607"]}, "host_crystal": {"primitive_cell_Å": ["5.1136 0.0000 -0.0068", "0.0000 5.1816 0.0000", "-0.8647 0.0000 5.2237"], "supercell_matrix": [[-1, 2, -1], [1, 2, 1], [2, -1, -1]], "nearest_image_Å": 12.4, "means_over_directions_in_r²SCAN": {"optical_permittivity": 4.55, "static_permittivity": 17.6, "mean_longitudinal_optical_phonon_meV": 83}, "masses_of_one_band_and_valley_in_HSE06": {"electron": {"density_of_states": 1.6, "harmonic_mean": 1.3}, "hole": {"density_of_states": 3.1, "harmonic_mean": 2.7}}}, "notes_on_the_results": {"notes_with_values_in_HSE06_unless_they_name_another_method": ["Au_Hf(0) is never the lowest charge (a negative U), by at least 0.26 eV: +1 and -1 are equal at 1.39 eV from the valence band's edge."]}, "run_times": ["HSE06 relaxation and search for lower electronic states in our DFT code, 3 runs (144 atoms): 28 to 44 s each on one H200.", "HSE06 in our DFT code: both charges' relaxations, the points of both curves, and the searches for lower electronic states (144 atoms): 240 s on one H200.", "HSE06 relaxation of the perfect supercell, and band edges in the primitive cell, in our DFT code (144 atoms): 19 s on one H200.", "HSE06 electron–phonon couplings with the band edges in our DFT code (144 atoms): 168 s on one H200.", "DD-r²SCAN in our DFT code: both charges' relaxations, the points of both curves, and the searches for lower electronic states (144 atoms): 281 s on one H200.", "DD-r²SCAN relaxation of the perfect supercell, and band edges in the primitive cell, in our DFT code (144 atoms): 17 s on one H200.", "HISS in our DFT code: both charges' relaxations, the points of both curves, and the searches for lower electronic states (144 atoms): 398 s on one H200.", "HISS relaxation of the perfect supercell, and band edges in the primitive cell, in our DFT code (144 atoms): 49 s on one H200.", "r²SCAN in our DFT code: both charges' relaxations, the points of both curves, and the searches for lower electronic states (144 atoms): 868 s on 32 vCPUs (AMD EPYC).", "r²SCAN relaxation of the perfect supercell, and band edges in the primitive cell, in our DFT code (144 atoms): 20 s on 32 vCPUs (AMD EPYC)."]}